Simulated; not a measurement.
{"formula": "MnAl2TiO6", "space_group": "R3", "property": "Bader charges", "method": {"name": "r²SCAN+U (U = 1.7 eV on Mn and 1.4 eV on Ti), with Bader's analysis of the density", "program": "our DFT code", "known_error": "In our tests on over 100 crystals, our DFT code's and VASP's mean charges of an element differed by 0.01 e in the median, and by about 0.3 e at most, in perchlorates, where our DFT code's match a calculation with all the electrons."}, "notes": ["A Bader charge is not an oxidation state: in a salt it's usually smaller, and in an alloy it also counts how the atoms share the space.", "Our own script averages the atoms' charges, and gives any maximum of the density on a bond between two like atoms of a non-metal or metalloid to those atoms.", "The remaining notes are on the crystal's structure and ground state.", "In our tests on oxides of divalent Mn or Ni, the gap in r²SCAN with a U was mostly too narrow, by up to 1.8 eV.", "r²SCAN+U can choose the wrong magnetic order, or give one to a crystal that really has none."], "values": {"mean_charges_e": {"Mn": 1.55, "Al": 2.59, "Ti": 2.36, "O": -1.52}, "mean_basin_volumes_Å3": {"Mn": 9.5, "Al": 3.2, "Ti": 7.0, "O": 12.1}}, "structure": {"cell": {"a": 4.983, "c": 13.307}, "sites": [["Mn", "3a", 0, 0, 0], ["Al", "3a", 0, 0, 0.2199], ["Al", "3a", 0, 0, 0.7206], ["Ti", "3a", 0, 0, 0.514], ["O", "9b", 0.0294, 0.3421, 0.7936], ["O", "9b", 0.0717, 0.718, 0.2882]], "relaxed_in": "r²SCAN+U (U = 1.7 eV on Mn and 1.4 eV on Ti)", "starting_structure": "a calculated one from the Alexandria database"}, "ground_state": {"method": "r²SCAN+U", "program": "our DFT code", "energy_above_hull_meV_per_atom": 60, "magnetic_order": "antiferromagnetic"}, "run_times": {"this_property": ["Our DFT code, r²SCAN+U single point with Bader charges (20 atoms, 256 k-points, spin-polarised): 21 s on 16 vCPUs (AMD EPYC)."]}}